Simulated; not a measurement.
{"formula": "SrAu2BiSb", "space_group": "P2_1/m", "property": "plasma frequency and Fermi velocity", "method": {"name": "r²SCAN+rVV10", "program": "The DFT code and BoltzTraP2 26.3.1", "known_error": "In our tests on 28 metals, its plasma frequencies missed the measured ones by 13% in the median and were mostly too high, most of all in the magnets Fe and FeSn, at 1.7 and 2.6 times the measured."}, "notes": ["BoltzTraP2 interpolated the bands from 574 irreducible k-points. The sums over the Fermi surface are at 300 K, without spin–orbit coupling. The plasma frequency is Drude's, unscreened. All electrons are taken to have one mean free path λ, which isn't calculated. Correlations that make electrons heavier are left out."], "structure": {"cell": {"a": 4.848, "b": 4.654, "c": 11.672, "beta": 90.45}, "sites": [["Sr", "2e", 0.2203, 0.25, 0.2329], ["Au", "2e", 0.2233, 0.25, 0.6555], ["Au", "2e", 0.826, 0.25, 0.0099], ["Bi", "2e", 0.7427, 0.25, 0.5009], ["Sb", "2e", 0.326, 0.25, 0.8778]], "relaxed_in": "r²SCAN+rVV10", "starting_structure": "a calculated one, made by putting other elements into a structure from the Materials Project or the Crystallography Open Database and relaxing it with the learned potential PET-OMat"}, "values": {"plasma_frequency_eV": 3.92, "rms_fermi_velocity_1e5_m_per_s": 8.49, "resistivity_times_mean_free_path_1e-16_ohm_m2": 28.6, "lowest_plasma_frequency_eV": 1.9, "highest_plasma_frequency_eV": 4.68, "resistivity_times_mean_free_path_along_best_axis_1e-16_ohm_m2": 19.7, "resistivity_times_mean_free_path_along_worst_axis_1e-16_ohm_m2": 103}, "ground_state": {"method": "r²SCAN+rVV10", "program": "dft", "energy_above_hull_meV_per_atom": 43, "magnetic_order": "none"}, "notes_on_the_results": {"notes": ["The plasma frequency is 4.68 eV along b, 4.53 along a and 1.90 along c, with a root mean square of 3.92. On their own k-mesh, these sums have 0.21 states per eV and atom at the Fermi level.", "The resistivity times λ is 19.7 × 10⁻¹⁶ Ω m² along b, 22.5 at 2° from a and 103 at 2° from the normal to the ab plane, with a harmonic mean of 28.6."]}, "run_times": {"this_property": ["r²SCAN+rVV10 single point with band energies, 5 runs (10 atoms, 160 k-points): from 16 s (bands at 86 k-points) to 39 s (bands at 320 k-points) on 16 vCPUs (AMD EPYC), summing to 1.9 min.", "BoltzTraP2, band interpolation and Boltzmann transport, 3 runs (10 atoms, 5 bands): from 7 s (86 irreducible k-points) to 10 s (574 irreducible k-points) on 4 vCPUs (Intel Xeon), summing to 25 s.", "Together these used 33 vCPU-minutes."]}}